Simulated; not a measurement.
{"formula": "CsRbMnF6", "space_group": "F-43m", "property": "magnetic ordering temperature, exchange couplings and magnons", "method": {"name": "r²SCAN+U (U = 1.7 eV on Mn) fit to collinear orders' energies, with a classical Monte Carlo", "program": "The DFT code and UppASD 6.0.2", "known_error": "On oxides and fluorides with a U it was mostly too low, and came within a quarter of the measured ordering temperature for 7 of 9 in our first test but only 1 of 11 in a second, where it gave 0.1 to 2 times the measured one, and it was far too high for a ferromagnetic iodide."}, "notes": ["These values belong to the calculated collinear order, which may well not be the real one, and another order would have others.", "The couplings are from the energies of collinear orders, with the relaxed crystal held. 10 runs were made, in cells of up to 36 atoms. The k-meshes have 16 to 36 points.", "The model leaves out anisotropy, which can hold a collinear order against a small gain.", "The Curie–Weiss temperature is much rougher than an ordering temperature, and can have the wrong sign where couplings compete.", "A coupling's neighbours are the number of such pairs that an atom of its first site has, on average.", "With the same couplings, quantum spins S would have mean-field and Curie–Weiss temperatures (S + 1)/S times as large as these classical ones.", "With a U the couplings and magnons may still be too strong. Classical spins order too low, which can hide that in the temperature.", "The remaining notes are on the crystal's structure and ground state.", "In our tests on five chlorides and bromides, the gap in r²SCAN with a U was up to 1.5 eV too narrow. We have tested no fluoride, whose gap may be several eV too narrow.", "r²SCAN+U can choose the wrong magnetic order, or give one to a crystal that really has none."], "caution": "Some of these results are doubtful; see the notes after them.", "values": {"curie_temperature_K": null, "mean_field_temperature_K": null, "curie_weiss_temperature_K": -0.81, "model_keeps_the_order": false, "magnon_bandwidth_meV": null, "mean_spins_with_what_they_induce_μB": {"Mn": 3.0}, "chief_couplings": [{"pair": "Mn–Mn", "distance_Å": 6.18, "neighbours": 12, "J_meV": -0.02}, {"pair": "Mn–Mn", "distance_Å": 8.75, "neighbours": 6, "J_meV": 0.0}]}, "structure": {"cell": {"a": 8.745}, "sites": [["Cs", "4a", 0, 0, 0], ["Rb", "4b", 0.5, 0.5, 0.5], ["Mn", "4c", 0.25, 0.25, 0.25], ["F", "24g", 0.0425, 0.25, 0.25]], "relaxed_in": "r²SCAN+U (U = 1.7 eV on Mn)", "starting_structure": "a calculated one from the Materials Project"}, "ground_state": {"method": "r²SCAN+U", "program": "dft", "energy_above_hull_meV_per_atom": 7, "magnetic_order": "ferromagnetic", "kind_of_order_is_decided_in_this_method": false}, "notes_on_the_results": {"notes": ["They are fitted to E = −Σ J e·e over pairs of unit vectors, so a positive J favours parallel spins. There are 2 couplings, out to 8.7 Å, which take in those of longer bonds. The fit misses the energies by 0.00 meV per spin, where those energies span 0.14 meV per spin. One of the orders lies 0.14 meV per spin below the calculated order.", "All of one atom's couplings add up to: Mn −0.21 meV.", "Cooled in UppASD, the model ends in a spiral or canted state, 0.14 meV per spin below this order. In that state the Mn–Mn pairs at 6.18 Å that are parallel in this order have a mean cosine of −0.33, and the Mn–Mn pairs at 8.75 Å that are parallel in this order have a mean cosine of +0.73.", "In a classical Monte Carlo (UppASD) the cooled state orders at 0.09 K, against 0.27 K in mean field. Since that state isn't the collinear order that was calculated, neither of its temperatures is given as a value. In one direction its order has next to no stiffness, since its layers or chains are hardly coupled or since couplings cancel, and a lone layer or chain of such spins never quite orders. So the Monte Carlo's figure is only an estimate: the temperature at which the order spreads across the finite sample that was simulated, or across one of its layers. Whether and where the real crystal orders would depend on its anisotropy and on quantum fluctuations, which are left out.", "The remaining notes are on the crystal's structure and ground state.", "The magnetic order is undecided, since the lowest states are too close to rank with confidence.", "The gap depends on the order: in r²SCAN+U and on the same k-points, another state, with opposed spins and no net moment, has a gap that is 0.11 eV wider."]}, "run_times": {"this_property": ["r²SCAN+U single point, 6 runs (spin-polarised): from 21 s (18 atoms, 32 k-points) to 44 s (36 atoms, 16 k-points) on 4 vCPUs (Intel Xeon), summing to 3.2 min.", "r²SCAN+U single point, 4 runs (36 atoms, spin-polarised): from 14 s (16 k-points) to 27 s (18 k-points) on 16 vCPUs (Intel Xeon), summing to 81 s.", "UppASD, classical Heisenberg Monte Carlo temperature scan with the model's ground state (1 spin and 9 couplings per cell, supercells of some thousands of spins): 22 s on 16 vCPUs (Intel Xeon).", "Together these used 40 vCPU-minutes."]}}